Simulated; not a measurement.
{"formula": "Ni3CuGa2", "space_group": "P-3m1", "property": "plasma frequency and Fermi velocity", "method": {"name": "r²SCAN", "program": "The DFT code and BoltzTraP2 26.3.1", "known_error": "In our tests on 28 metals, its plasma frequencies missed the measured ones by 13% in the median and were mostly too high, most of all in the magnets Fe and FeSn, at 1.7 and 2.6 times the measured."}, "notes": ["BoltzTraP2 interpolated the bands from 1103 irreducible k-points. The sums over the Fermi surface are at 300 K, without spin–orbit coupling. The plasma frequency is Drude's, unscreened. All electrons are taken to have one mean free path λ, which isn't calculated. Correlations that make electrons heavier are left out."], "values": {"plasma_frequency_eV": 5.6, "rms_fermi_velocity_1e5_m_per_s": 5.19, "resistivity_times_mean_free_path_1e-16_ohm_m2": 8.7, "lowest_plasma_frequency_eV": 5.1, "highest_plasma_frequency_eV": 5.83, "resistivity_times_mean_free_path_along_best_axis_1e-16_ohm_m2": 8.04, "resistivity_times_mean_free_path_along_worst_axis_1e-16_ohm_m2": 10.4}, "structure": {"cell": {"a": 4.022, "c": 9.876}, "sites": [["Ni", "2c", 0, 0, 0.2488], ["Ni", "2d", "1/3", "2/3", 0.0793], ["Ni", "2d", "1/3", "2/3", 0.5794], ["Cu", "2d", "1/3", "2/3", 0.332], ["Ga", "1a", 0, 0, 0], ["Ga", "1b", 0, 0, 0.5], ["Ga", "2d", "1/3", "2/3", 0.8237]], "relaxed_in": "r²SCAN", "starting_structure": "a calculated one from the Alexandria database"}, "ground_state": {"method": "r²SCAN", "program": "dft", "energy_above_hull_meV_per_atom": 22, "magnetic_order": "none"}, "notes_on_the_results": {"notes": ["The plasma frequency is 5.83 eV in the ab plane and 5.10 along c, with a root mean square of 5.60. On their own k-mesh, these sums have 0.51 states per eV and atom at the Fermi level.", "The resistivity times λ is 8.04 × 10⁻¹⁶ Ω m² in the ab plane and 10.4 along c, with a harmonic mean of 8.70."]}, "run_times": {"this_property": ["r²SCAN single point with band energies (12 atoms, 400 k-points, bands at 69 k-points): 14 s on 4 vCPUs (Intel Xeon).", "r²SCAN single point with band energies, 7 runs (12 atoms, 400 k-points): from 10 s (bands at 183 k-points) to 25 s (bands at 449 k-points) on 16 vCPUs (AMD EPYC), summing to 2.2 min.", "BoltzTraP2, band interpolation and Boltzmann transport, 4 runs (12 atoms): from 6 s (8 bands, 69 irreducible k-points) to 13 s (9 bands, 1,103 irreducible k-points) on 4 vCPUs (AMD EPYC), summing to 37 s.", "Together these used 39 vCPU-minutes."]}}